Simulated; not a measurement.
{"formula": "Ni2HfSb", "space_group": "P6_3/mmc", "property": "dilute substitutional solute", "of": {"solute": "Si"}, "method": {"name": "r²SCAN supercell, relaxed in a fixed cell and corrected for its strain", "program": "dft", "known_error": "In pure non-magnetic metals, plain r²SCAN missed 22 measured heats of solution by 0.13 eV on average and up to 0.5, 32 changes of volume by 0.6 Å³ and up to 3.8, with transition metals' the worst, and 18 bindings with a vacancy by 0.07 eV and up to 0.2, and all three heats at saturation were 0.3 to 0.7 eV too high; no compound was checked."}, "notes": ["One atom of Si took the place of one of Sb or Hf or Ni in a supercell of 64 atoms that repeats every 11.0 Å, and the atoms were relaxed in the fixed cell. Each of three unlike sites was calculated.", "The values leave out spin–orbit coupling."], "caution": "The crystal's structure or ground state is in some doubt; see the notes after the results.", "values": {"replaces": "Sb", "heat_of_solution_from_its_element_eV": -1.19, "chemical_potential_of_the_replaced_atom_for_that_heat_from_its_element_eV": -0.44, "heat_of_solution_at_saturation_eV": 0.41, "change_of_volume_Å3_per_solute_atom": -7.9}, "structure": {"cell": {"a": 4.178, "c": 8.232}, "sites": [["Ni", "4f", "1/3", "2/3", 0.5966], ["Hf", "2c", "1/3", "2/3", 0.25], ["Sb", "2a", 0, 0, 0]], "relaxed_in": "r²SCAN", "starting_structure": "a calculated one from the Materials Project"}, "ground_state": {"method": "r²SCAN", "program": "dft", "energy_above_hull_meV_per_atom": 50, "magnetic_order": "none"}, "notes_on_the_results": {"notes": ["Its heat of solution on Sb is −1.19 eV, counted from Si (space group Fd-3m), so dissolving it gives off heat. By these energies the host lies above a mixture of other phases, and so can't grow in equilibrium. The conditions that those would set stand in for its growth, with a chemical potential, counted from the element at 0 K, of −0.44 eV for Sb. The heat would be 1.05 eV on Hf and 1.46 eV on Ni. At saturation the heat on Sb is 0.41 eV, with chemical potentials, counted from the elements at 0 K, of −1.60 eV for Si and −0.44 eV for Sb, in equilibrium with solid HfNi₃ from the Materials Project, solid NiSb from the Materials Project, solid Hf₃Ni₄Sb₄ from OQMD and solid Hf₆Ni₁₆Si₇ from the Materials Project. That heat depends on how stable solid Hf₃Ni₄Sb₄ really is, for which only a predicted structure was used. The higher the heat at saturation, the less dissolves. The host lies 50 meV per atom above its competing phases of other formulas, and is taken as level with them for the chemical potentials, which is a convention: setting them by the host and some of those phases could move a heat by many times that much.", "With the Si on Sb, relaxing moves the nearest atoms: 6 Ni by 0.18 Å inwards. The Si stays on the site, and as nearest neighbours has 6 Ni at 2.36 Å. By the cell's stress and the host's bulk modulus, each atom of Si would shrink the crystal by 7.9 Å³, or 51% of a mean atom's volume. For the fixed cell's strain, 0.02 eV has been taken off its energy there. This state has no moments, and no run started with one on the solute.", "On Hf the Si would change the volume by −3.1 Å³, and has 8 Ni at 2.49 to 2.83 Å and 6 Sb at 3.27 Å. On Ni it would change the volume by +7.0 Å³, and has 4 Ni at 2.23 to 2.69 Å, 3 Sb at 2.73 Å and 4 Hf at 2.85 Å.", "No site between the atoms was calculated. Each cell was relaxed again after the Si had been pushed 0.3 Å off its place, so that no symmetry could hold it. That gained no more than 0.02 eV. A lower form may still have been missed. Zero-point motion and the entropy of vibrations are left out.", "The remaining notes are on the crystal's structure and ground state.", "Learned potentials relaxed some other structures of this formula and put them higher, and DFT didn't calculate them, so one may still be lower."]}, "run_times": {"this_property": ["Choice of a supercell: 3 s on 16 vCPUs (Intel Xeon).", "r²SCAN single point, 3 runs (8 atoms, 1,152 k-points): 28 to 42 s each on 4 vCPUs, summing to 99 s.", "r²SCAN single point, 6 runs (64 atoms): from 76 s (16 k-points, spin-polarised) to 8.3 min (144 k-points) on 16 vCPUs, summing to 18 min.", "r²SCAN relaxation in a fixed cell, 9 runs (64 atoms, 16 k-points): from 51 s to 2.3 min (both of those: 5 steps) on 16 vCPUs, summing to 13 min.", "Together these used 8.4 vCPU-hours.", "Its runs, timed or not, include those on the perfect crystal, but not any shared ones behind its elements' energies and its competing phases."]}}